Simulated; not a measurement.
{"formula": "Hf2Ru5InB2", "space_group": "P4/mbm", "property": "plasma frequency and Fermi velocity", "method": {"name": "r²SCAN", "program": "The DFT code and BoltzTraP2 26.3.1", "known_error": "In our tests on 28 metals, its plasma frequencies missed the measured ones by 13% in the median and were mostly too high, most of all in the magnets Fe and FeSn, at 1.7 and 2.6 times the measured."}, "notes": ["BoltzTraP2 interpolated the bands from 210 irreducible k-points. The sums over the Fermi surface are at 300 K, without spin–orbit coupling. The plasma frequency is Drude's, unscreened. All electrons are taken to have one mean free path λ, which isn't calculated. Correlations that make electrons heavier are left out."], "structure": {"cell": {"a": 9.45, "c": 3.094}, "sites": [["Hf", "4g", 0.1755, 0.6755, 0], ["Ru", "2c", 0, 0.5, 0.5], ["Ru", "8j", 0.0717, 0.2225, 0.5], ["In", "2a", 0, 0, 0], ["B", "4g", 0.3775, 0.8775, 0]], "relaxed_in": "r²SCAN", "starting_structure": "a calculated one from the Alexandria database"}, "values": {"plasma_frequency_eV": 3.4, "rms_fermi_velocity_1e5_m_per_s": 3.11, "resistivity_times_mean_free_path_1e-16_ohm_m2": 15.1, "lowest_plasma_frequency_eV": 2.68, "highest_plasma_frequency_eV": 4.5, "resistivity_times_mean_free_path_along_best_axis_1e-16_ohm_m2": 9.48, "resistivity_times_mean_free_path_along_worst_axis_1e-16_ohm_m2": 21.4}, "ground_state": {"method": "r²SCAN", "program": "dft", "energy_above_hull_meV_per_atom": 0, "magnetic_order": "none"}, "notes_on_the_results": {"notes": ["The plasma frequency is 2.68 eV in the ab plane and 4.50 along c, with a root mean square of 3.40. On their own k-mesh, these sums have 0.63 states per eV and atom at the Fermi level.", "The resistivity times λ is 21.4 × 10⁻¹⁶ Ω m² in the ab plane and 9.48 along c, with a harmonic mean of 15.1."]}, "run_times": {"this_property": ["r²SCAN single point with band energies, 5 runs (20 atoms, 162 k-points): from 13 s (bands at 42 k-points) to 43 s (bands at 320 k-points) on 16 vCPUs (AMD EPYC), summing to 2.2 min.", "BoltzTraP2, band interpolation and Boltzmann transport, 3 runs (20 atoms, 12 bands): from 4 s (42 irreducible k-points) to 7 s (210 irreducible k-points) on 4 vCPUs (Intel Xeon), summing to 15 s.", "Together these used 36 vCPU-minutes."]}}